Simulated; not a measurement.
{"formula": "C12H24Cl2CuMn2N4O8", "space_group": "P-1", "property": "relaxed structure and formation energy", "method": {"name": "r²SCAN+rVV10", "program": "dft", "known_error": "On molecular and organic crystals with hydrogen in our tests, none with a Hubbard U, it put 14 formation energies 0.1 eV per atom below their measured enthalpies, and made volumes 5% too small, on average. Its competing phases and elements may have used one too. Put on one zero, their energies agreed within 0.13 meV per atom in nine of ten, but about one magnetic run in fifty ended in another state."}, "notes": ["The hull is built from a list of measured and predicted phases of these elements, in the same method. Most of those were relaxed by a learned potential and then loosely by DFT, which in a few left the potential's cell as it was.", "In our tests the cohesive energies of 22 transition metals missed by 0.4 eV per atom on average, and a compound carries its elements' errors in proportion.", "The formation energy leaves out zero-point energy, which matters with so much hydrogen, and in our tests those of compounds rich in N–H bonds lay 0.06 to 0.19 eV per atom below their measured enthalpies.", "An organic compound can lie far above the hull and still keep, since its bonds change only over high barriers.", "The groups are judged by their atoms' distances, and leave out bonds to metals.", "A label such as N1 counts that element's sites, in the structure's order.", "Our list of phases has no other structure of this formula, so none was compared.", "Without a U, the gap in r²SCAN+rVV10 of a compound with moments on an open d shell can be several times too narrow.", "r²SCAN+rVV10 can choose the wrong magnetic order, or give one to a crystal that really has none."], "caution": "Some of these results are doubtful; see the notes after them.", "values": {"formation_energy_eV_per_atom": -0.609, "energy_above_hull_meV_per_atom": 115, "cohesive_energy_eV_per_atom": 4.46, "band_gap_eV": 1.0, "gap_is_direct": false, "least_direct_gap_eV": 1.01, "density_g_per_cm3": 1.97, "volume_Å3_per_atom": 9.51, "magnetic_order": "ferrimagnetic", "kind_of_order_is_decided_in_this_method": false, "net_moment_μB_per_formula_unit": 1.0, "covalent_groups_of_non_metals_per_formula_unit": {"C2H8N2": 2, "C4H4O4": 2}, "dimensions_of_bonding": 1, "is_polar": false, "nearest_neighbours_Å": {"N–H": 1.02, "H–C": 1.09, "C–O": 1.26, "N–Cu": 2.01, "Mn–O": 2.09, "Mn–Cl": 2.36}, "neighbours": {"N1 and N2": "2 H at 1.02 to 1.03 Å (108° apart), 1 C at 1.47 to 1.48 Å and 1 Cu at 2.01 Å (C–N–Cu 106 to 107°)", "H1, H2, H4, H7, H8, H9, H11 and H12": "1 C at 1.09 to 1.10 Å", "H3 and H5": "1 N at 1.03 Å, facing 1 O at 1.89 to 1.95 Å (N–H···O 172 to 177°)", "H6 and H10": "1 N at 1.02 Å, facing 1 Cl at 2.52 to 2.54 Å (N–H···Cl 163°)", "Cu": "4 N at 2.01 Å and 2 Cl at 2.92 Å [CuN₄Cl₂ octahedron, uneven bonds, angles 84 to 96°]", "Mn": "4 O (2 at 2.09 and 2 at 2.13 Å), 1 Cl at 2.36 Å and 1 Mn at 2.94 Å [MnO₄Cl square pyramid]", "C1 and C3": "2 H at 1.09 to 1.10 Å (108° apart), 1 N at 1.47 to 1.48 Å and 1 C at 1.52 Å (N–C–C 108 to 109°)", "C2 and C5": "2 O at 1.26 to 1.27 Å (124 to 125° apart) and 1 C at 1.51 Å", "C4 and C6": "2 H at 1.09 to 1.10 Å (107 to 108° apart) and 2 C at 1.51 to 1.52 Å (C–C–C 112 to 113°)", "O1, O2, O3 and O4": "1 C at 1.26 to 1.27 Å and 1 Mn at 2.09 to 2.13 Å (C–O–Mn 122 to 132°)", "Cl": "1 Mn at 2.36 Å and 1 Cu at 2.92 Å (Mn–Cl–Cu 107°)"}, "shortest_distances_of_other_pairs_Å": {"Cu–C": 2.81}, "lowest_mixture_of_other_formulas": [{"formula": "NH3·H2O", "space_group": "Pbca", "share_of_atoms": 0.264, "formation_energy_eV_per_atom": -0.675}, {"formula": "NH4Cl", "space_group": "P-43m", "share_of_atoms": 0.226, "formation_energy_eV_per_atom": -0.706, "structure_is_from": "the Materials Project"}, {"formula": "C", "share_of_atoms": 0.226}, {"formula": "MnO(OH)", "space_group": "P2_1/c", "share_of_atoms": 0.151, "formation_energy_eV_per_atom": -1.754, "structure_is_from": "the Materials Project"}, {"formula": "H2O", "space_group": "R-3", "share_of_atoms": 0.113, "formation_energy_eV_per_atom": -1.067, "structure_is_from": "the Materials Project"}, {"formula": "Cu", "share_of_atoms": 0.019}], "energy_above_that_mixture_meV_per_atom": 115}, "structure": {"cell": {"a": 6.536, "b": 8.215, "c": 10.777, "alpha": 110.88, "beta": 95.15, "gamma": 107.15}, "sites": [["N", "2i", 0.1315, 0.9479, 0.1514], ["N", "2i", 0.2323, 0.2529, 0.0599], ["H", "2i", 0.0399, 0.7133, 0.2069], ["H", "2i", 0.1016, 0.6721, 0.0439], ["H", "2i", 0.1089, 0.0298, 0.2427], ["H", "2i", 0.173, 0.0597, 0.5997], ["H", "2i", 0.2071, 0.3467, 0.1448], ["H", "2i", 0.2965, 0.9822, 0.1573], ["H", "2i", 0.302, 0.4567, 0.9736], ["H", "2i", 0.2937, 0.2307, 0.8698], ["H", "2i", 0.3114, 0.0411, 0.4663], ["H", "2i", 0.3828, 0.2452, 0.0845], ["H", "2i", 0.4369, 0.8568, 0.3092], ["H", "2i", 0.494, 0.3447, 0.7561], ["Cu", "1a", 0, 0, 0], ["Mn", "2i", 0.1134, 0.6405, 0.6374], ["C", "2i", 0.0234, 0.7478, 0.1183], ["C", "2i", 0.1995, 0.2714, 0.5274], ["C", "2i", 0.2169, 0.3075, 0.9441], ["C", "2i", 0.2936, 0.1404, 0.5598], ["C", "2i", 0.3097, 0.6561, 0.3903], ["C", "2i", 0.4895, 0.757, 0.3368], ["O", "2i", 0.0847, 0.2157, 0.409], ["O", "2i", 0.1589, 0.5104, 0.3049], ["O", "2i", 0.2348, 0.4272, 0.6218], ["O", "2i", 0.3176, 0.7244, 0.5159], ["Cl", "2i", 0.3139, 0.867, 0.8554]], "relaxed_in": "r²SCAN+rVV10", "before_relaxation": {"source": "a measured one from the Crystallography Open Database", "space_group": "P-1", "cell": {"a": 6.538, "b": 8.306, "c": 10.962, "alpha": 110.65, "beta": 94.73, "gamma": 106.16}, "sites": [["N", "2i", 0.1292, 0.9437, 0.1474], ["N", "2i", 0.23, 0.2455, 0.056], ["H", "2i", 0.0374, 0.7236, 0.1981], ["H", "2i", 0.0923, 0.674, 0.0519], ["H", "2i", 0.1054, 0.0132, 0.2277], ["H", "2i", 0.2002, 0.065, 0.587], ["H", "2i", 0.2062, 0.3285, 0.1302], ["H", "2i", 0.2767, 0.9695, 0.1528], ["H", "2i", 0.2884, 0.4357, 0.9743], ["H", "2i", 0.2892, 0.2403, 0.875], ["H", "2i", 0.3385, 0.0667, 0.4733], ["H", "2i", 0.3655, 0.2377, 0.0758], ["H", "2i", 0.4417, 0.8305, 0.3087], ["H", "2i", 0.4769, 0.3424, 0.7373], ["Cu", "1a", 0, 0, 0], ["Mn", "2i", 0.1114, 0.6448, 0.6425], ["C", "2i", 0.0229, 0.7477, 0.1162], ["C", "2i", 0.1935, 0.2663, 0.5191], ["C", "2i", 0.2158, 0.3025, 0.9431], ["C", "2i", 0.3029, 0.1453, 0.5545], ["C", "2i", 0.3071, 0.6446, 0.3889], ["C", "2i", 0.4905, 0.7464, 0.3398], ["O", "2i", 0.0813, 0.2059, 0.4029], ["O", "2i", 0.1645, 0.5026, 0.3028], ["O", "2i", 0.2152, 0.4171, 0.6092], ["O", "2i", 0.3049, 0.7091, 0.5103], ["Cl", "2i", 0.3147, 0.8607, 0.8567]]}}, "measured": ["Measured at 100 K: a = 6.538 Å, b = 8.306 Å, c = 10.962 Å, α = 110.65°, β = 94.73° and γ = 106.16° (Inorganic Chemistry, 2008; COD 4304517). The relaxed volume is 3.8% smaller. In the measured cell, the relaxed fractional coordinates put every atom but H within 0.16 Å of its measured place, and every H within 0.24 Å. A measured place of H is often rough, above all where it was found with X-rays, which hardly see H and put it too near the atom that it is bonded to."], "notes_on_the_results": {"notes": ["DFT reaches this structure both by itself and after a learned potential has taken the relaxation's first steps. No distortion of lower symmetry was looked for, except any that an order of spins or orbitals brings, so the crystal may be unstable against one.", "Through its 4 N and 2 Cl, Cu shares corners with 2 Mn. Through its 4 O and 1 Cl, Mn shares a corner with 1 Cu. That count leaves out C.", "The strongest bonds, judged by their lengths, form chains and separate CuC₄N₄H₁₆ groups, and the shortest contact between those is H–O at 1.89 Å. Between atoms other than H it is Cu–Cl at 2.92 Å.", "The formation energy is relative to N₂ molecules, H₂ molecules, fcc Cu, antiferromagnetic δ-Mn (lower in r²SCAN+rVV10 than its usual form), graphite, O₂ molecules and Cl₂ molecules.", "The magnetic order is undecided, since the lowest states are too close to rank with confidence.", "The band gap runs from the top of the valence bands at Γ in the majority spin to the bottom of the conduction bands at the zone-boundary point k = (0.5, 0, −0.5) in the other. The least direct gap within one spin lies at the zone-boundary point k = (0, 0.5, 0). Here k is in the reciprocal axes of the conventional cell."]}, "run_times": {"relaxation_and_ground_state": ["The learned potential PET-OMat, first guess at the structure, which DFT may not use (53 atoms): 14 s on 4 vCPUs (Intel Xeon).", "r²SCAN+rVV10 single point, 29 runs (spin-polarised): from 18 s (53 atoms, 18 k-points) to 74 s (106 atoms, 24 k-points, light settings) on 16 vCPUs (AMD EPYC), summing to 17 min.", "r²SCAN+rVV10 relaxation, 8 runs (spin-polarised): from 36 s (53 atoms, 48 k-points, 2 steps) to 2.4 min (106 atoms, 45 k-points, 2 steps) on 16 vCPUs (AMD EPYC), summing to 12 min.", "r²SCAN+rVV10 single point with band energies, 2 runs (53 atoms, 90 k-points, spin-polarised): 2.2 min (bands at 77 k-points) and 2.3 min (bands at 90 k-points) on 16 vCPUs (AMD EPYC).", "Together these used 8.9 vCPU-hours."]}}